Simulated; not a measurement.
{"formula": "CaSn2F6", "space_group": "C2/c", "property": "Bader charges", "method": {"name": "r²SCAN, with Bader's analysis of the density", "program": "our DFT code", "known_error": "In our tests on over 100 crystals, our DFT code's and VASP's mean charges of an element differed by 0.01 e in the median, and by about 0.3 e at most, in perchlorates, where our DFT code's match a calculation with all the electrons."}, "notes": ["A Bader charge is not an oxidation state: in a salt it's usually smaller, and in an alloy it also counts how the atoms share the space.", "Our own script averages the atoms' charges, and gives any maximum of the density on a bond between two like atoms of a non-metal or metalloid to those atoms.", "The values leave out spin–orbit coupling.", "The remaining notes are on the crystal's structure and ground state.", "The gap of a halide in r²SCAN is typically 25 to 35% too narrow, by our tests."], "caution": "The crystal's structure or ground state is in some doubt; see the notes after the results.", "values": {"mean_charges_e": {"Ca": 1.71, "Sn": 1.56, "F": -0.8}, "mean_basin_volumes_Å3": {"Ca": 11.6, "Sn": 22.8, "F": 14.2}}, "structure": {"cell": {"a": 9.587, "b": 11.354, "c": 5.371, "beta": 103.36}, "sites": [["Ca", "4e", 0, 0.1214, 0.25], ["Sn", "8f", 0.1748, 0.3874, 0.1033], ["F", "8f", 0.1269, 0.3025, 0.414], ["F", "8f", 0.1357, 0.1971, 0.981], ["F", "8f", 0.1401, 0.0408, 0.6178]], "relaxed_in": "r²SCAN", "starting_structure": "a calculated one from the Alexandria database"}, "ground_state": {"method": "r²SCAN", "program": "our DFT code", "energy_above_hull_meV_per_atom": 47, "magnetic_order": "none"}, "notes_on_the_results": {"notes": ["The remaining notes are on the crystal's structure and ground state.", "The crystal lies 47 meV per atom above another structure of this formula, a measured one (COD 1526708) in space group P-1."]}, "run_times": {"this_property": ["Our DFT code, r²SCAN single point with Bader charges (18 atoms, 144 k-points): 10 s on 16 vCPUs (AMD EPYC)."]}}